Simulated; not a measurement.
{"material": "amorphous GeO₂", "defect": "B in place of Ge", "method": "These results are calculated by density functional theory, in the hybrid HSE06 unless a key names another functional. The film is modelled by 6 periodic cells, with no surface, which were chosen from 11 for a low energy and a wide gap. First the learned potential PET-MAD-S 1.6 quenched them from the melt at about 60 K/ps, with springs to keep hot anions from pairing. r²SCAN then aged each by keeping whichever of over 100 local disturbances lowered it, and r²SCAN+rVV10 relaxed it to zero stress. Plain r²SCAN then relaxed its atoms once more. Each site is a random Ge atom of a cell. The film only relaxes about the defect, and isn't melted or annealed with it, so an impurity that was there during growth may be bonded otherwise. Our plane-wave PAW DFT code relaxed each charge at fixed volume and spin, first in r²SCAN (500 eV) from distorted starts and from the neighbouring charges' structures, and then in HSE06 (450 eV) from the best of those, at the k-point (¼, ¼, ¼), with Γ too for the band edges. Spin–orbit coupling and zero-point motion are left out. Charged cells have Kumagai and Oba's correction, and vertical levels that of Gake et al., both in our own code, with the film's dielectric constants from perturbation theory in r²SCAN, at Γ in one to three of its cells.", "known_error": "In our tests, mostly on vacancies, H and main-group guests in oxides and nitrides, a site's thermodynamic level in HSE06 moved by 0.05 eV in VASP at the same structures (root mean square), by 0.2 in a cell four times as large, and by 0.2 with 60% more starts, which moved a mean of six sites by 0.1. Most hardly moved, and a few by 1 eV or more. Those starts moved HSE06's vertical levels by 0.4 eV, and formation energies in both HSE06 and r²SCAN by 0.2, apart from two sites in Si₃N₄. Where we compared them, HSE06's gaps of such cells lay from about 1.5 eV under measured ones (SiO₂ and AlN) to about 1 over (Nb₂O₅), so whether a level near an edge is in a real film's gap isn't settled.", "check_against_measurements": "In HSE06, eleven vertical levels in amorphous oxides were 0.9 eV from measured absorption, photoemission and detrapping energies (root mean square), which misses our bar of 0.6, though an absorption also has the attraction that these leave out. The error in a change was 1.2 eV, against 2.1 for predicting none. HSE06's thermodynamic levels in two silicate glasses failed against redox potentials in melts: under 80% of pairs were in order, and changes were worse than predicting none. A melt compensates each charge and these cells don't, and the errors follow the defect's charge, by about 1 eV for each unit.", "definitions": "A level is the Fermi level at which two relaxed charges are equal in energy, whatever barrier lies between them. A vertical level keeps the atoms of its first charge, and has no attraction between electron and hole. Each method's edges are its own highest filled and lowest empty levels of the same cell with nothing added. They can be tail states, and they and the film's own traps can lie on the miscoordinated atoms that a fast quench leaves. U is the level at which a charge gains an electron less that at which it loses one. It is given only at sites where every carrier is on or beside the defect, and the spin on the B changes in both steps with no bond between anions made or broken, so its mean needn't be the difference of the mean levels. A carrier counts as spread if under about half of it lies in a sphere of 15 atoms' volume. So small a cell can't hold a shallow, hydrogen-like state. A state with no unpaired electron is spin-restricted. Each method has its own state of each charge, which is the lowest that it found, except that one with a spread carrier has to be 0.7 eV lower to count, and one with a carrier trapped elsewhere 0.5 eV. Charges that weren't tried can be lower, as the film itself can trap further carriers. A bond is any contact within 0.45 Å of the covalent radii's sum that no third atom bridges at over 80°. Formation energies have the Fermi level at the method's own valence edge, and exchange atoms with α-rhombohedral B and Ge. They leave out what the glass itself gained, where undoing the defect shows a gain. If the B held all the change, its formal valence would be the charge plus 4.", "charges_tried": ["0", "−1"], "sites": 6, "levels": [{"charges": "0/−1", "above_valence_edge_in_hse06_ev": {"mean": 2.08, "standard_deviation": 0.37, "sites": 6}, "below_conduction_edge_in_hse06_ev": {"mean": 3.15, "standard_deviation": 0.39, "sites": 6}, "above_valence_edge_by_site_in_hse06_ev": [2.07, 2.22, 2.68, 1.87, 1.55, 2.08], "above_valence_edge_where_all_carriers_are_on_or_beside_the_defect_in_hse06_ev": {"mean": 1.96, "standard_deviation": 0.26, "sites": 5}, "above_valence_edge_in_r2scan_ev": {"mean": 1.3, "standard_deviation": 0.25, "sites": 6}, "notes_on_hse06": ["At 5 of the 6 sites the spin changes on the atoms beside the B, and hardly on the B itself.", "At 1 of the 6 sites a carrier lies mainly on the film's atoms beyond the defect's first neighbours at charge 0, in a trap that the film has anyway or that the defect made."]}], "vertical_levels": [{"from_charge": "0", "to_charge": "−1", "above_valence_edge_in_hse06_ev": {"mean": 4.22, "standard_deviation": 0.43, "sites": 5}, "below_conduction_edge_in_hse06_ev": {"mean": 1.02, "standard_deviation": 0.48, "sites": 5}, "above_valence_edge_by_site_in_hse06_ev": [3.76, 4.53, null, 3.8, 4.32, 4.71], "notes_on_hse06": ["At 1 of the 6 sites there is no value, as a carrier lay away from the defect, the orbital nearest the gap wasn't the defect's, the changed state wasn't found on it, or a calculation failed. The mean leaves such sites out."]}, {"from_charge": "−1", "to_charge": "0", "above_valence_edge_in_hse06_ev": {"mean": 0.72, "standard_deviation": 0.14, "sites": 5}, "below_conduction_edge_in_hse06_ev": {"mean": 4.51, "standard_deviation": 0.08, "sites": 5}, "above_valence_edge_by_site_in_hse06_ev": [0.86, 0.85, 0.73, 0.61, null, 0.54], "notes_on_hse06": ["At 1 of the 6 sites there is no value, as a carrier lay away from the defect, the orbital nearest the gap wasn't the defect's, the changed state wasn't found on it, or a calculation failed. The mean leaves such sites out."]}], "states_in_hse06": [{"charge": "0", "sites_by_where_its_carriers_lie": {"on or beside the defect": 5, "some trapped elsewhere in the film": 1}, "sites_where_it_is_the_lowest_of_the_charges_tried_somewhere_in_the_gap": 6, "sites_by_unpaired_electrons": {"1": 6}, "sites_by_element_with_most_spin": {"O": 6}, "the_guests_spin_and_bonds_are_of": "the 5 of these sites with no carrier elsewhere", "spin_on_the_added_B_where_the_state_has_unpaired_electrons": {"mean": -0.01, "standard_deviation": 0.01, "sites": 5}, "bonds_of_the_added_B": {"O": {"mean_number": 3.4, "mean_length_angstrom": 1.41}}, "formation_energy_in_r2scan_ev": {"mean": 0.26, "standard_deviation": 0.25, "sites": 6}}, {"charge": "−1", "sites_where_it_is_the_lowest_of_the_charges_tried_somewhere_in_the_gap": 6, "sites_by_unpaired_electrons": {"0": 6}, "bonds_of_the_added_B": {"O": {"mean_number": 3.8, "mean_length_angstrom": 1.46}}, "formation_energy_in_r2scan_ev": {"mean": 1.56, "standard_deviation": 0.32, "sites": 6}}], "film": {"cells": 6, "atoms_in_a_cell": {"Ge": 36, "O": 72}, "atoms_of_all_its_cells_by_number_of_bonds_in_r2scan": {"Ge": {"4": 215, "5": 1}, "O": {"2": 431, "3": 1}}, "density_in_r2scan_rvv10_g_per_cm3": 3.62, "static_dielectric_constant_in_r2scan": 5.36, "electronic_dielectric_constant_in_r2scan": 2.6, "gap_in_hse06_ev": 5.22, "gap_in_r2scan_ev": 3.94, "cells_found_to_trap_one_hole_stably_with_nothing_added_in_hse06": "6 of 6", "level_of_that_hole_above_valence_edge_in_hse06_ev": {"mean": 0.5, "standard_deviation": 0.11, "sites": 6}, "cells_found_to_trap_one_electron_stably_with_nothing_added_in_hse06": "1 of 6"}, "run_times": ["a batch of r²SCAN relaxations in our DFT code, 54 runs (108 atoms): 17 to 1,025 s each on 16 vCPUs (AMD EPYC).", "a batch of r²SCAN single points in our DFT code, 6 runs (108 atoms): 11 to 20 s each on 16 vCPUs (AMD EPYC).", "a batch of HSE06 relaxations in our DFT code, 27 runs (108 atoms): 110 to 2,852 s each on 16 vCPUs (AMD EPYC).", "a batch of HSE06 single points in our DFT code, 12 runs (108 atoms): 38 to 582 s each on 16 vCPUs (AMD EPYC)."]}